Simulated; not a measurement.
{"material": "P4₂/nmc ZrO₂(101) on Fm-3m Al(111)", "what": "A dielectric film's permittivity, and the inverse capacitance of its ideal interface, calculated in r²SCAN+rVV10", "check_against_measurements": "The interface capacitance from this method failed its check against measurements, so it is only an ideal, abrupt interface's and shouldn't be taken for a real device's. On six measured capacitors it did worse than guessing, being about 60 m²/F too low for two of amorphous Al₂O₃, for which sapphire stood in, and from 7 too low to 9 too high for the others. The permittivities were far better than guessing, but also missed the bars that were set beforehand: the static one through a few crystals with soft modes, and the electronic one narrowly.", "cell": {"method": "Both lattices are from r²SCAN+rVV10 in VASP, and the electrode is strained to fit the film. This is the pair's smallest fit, whose faces needn't be those that would grow. The learned potential PET-MAD, with D3's dispersion, relaxed 32 placings and chose the endings and how the two lie. r²SCAN+rVV10 in our DFT code then relaxed the stack to 0.01 eV/Å, within any symmetry that it nearly had, and with the electrode's last 3 Å held where that potential left it. The DFT runs have no spin. It wasn't searched for unstable modes, and nothing tests whether the two would react.", "film": {"bulk_lattice_lengths_A": [3.596, 3.596, 5.201], "atoms": 96, "thickness_between_outer_atoms_A": 22.6, "plane_at_the_interface_before_relaxing": "4 O"}, "electrode": {"bulk_lattice_lengths_A": [3.978, 3.978, 3.978], "atoms": 35, "thickness_between_outer_atoms_A": 9.9, "plane_at_the_interface_before_relaxing": "7 Al", "strain_in_the_plane": "−1.9% and −3.4%"}, "shortest_distance_across": "1.83 Å, from the electrode's Al to the film's O"}, "definitions": "The permittivity is along the film's normal. For a film of thickness t, 1/C per area is t/(ε ε₀) plus this one interface's inverse capacitance, and a capacitor's other interface adds its own. t counts from where the film would begin if all its atoms had the density of its middle, and each Å by which that plane is moved into the film adds 11.29/ε m²/F. A negative value only means that the film acts thinner than t. The added oxide thickness is the same quantity in Å of SiO₂. The electrode's imperfect screening is included. A small part of that, the Fermi level's rise within its bands, was worked out from its levels outside the program. Here t counts from 1.25 Å above the electrode's highest atom. Our DFT code's own output counts t from the input's dielectric_boundary, midway between the two sides, and lacks that small part, so it prints another value.", "with_relaxed_ions": {"method": "r²SCAN+rVV10, on 4×4 k-points with 0.15 eV of Gaussian smearing. A charged sheet over the film draws in 3×10¹² electrons per cm², and the values come from a straight line through the potential's change in the film. The ions relax in its field, at 0 K, with the film free along its normal and in shear but clamped in its plane. Constant forces cancel those that the first relaxation left.", "program": "Our DFT code (PAW, 500 eV)", "known_error": "The permittivity was a median of 4% from measurements at room temperature, on 39 crystals, but four of the five measured above 30 came out 18 to 110% too high. The inverse capacitance failed its check, and in trials on about 40 stacks a thicker film, a tighter relaxation or an electrode's finer k-mesh moved it by up to 0.8 m²/F, but for one that then fell into another structure.", "warnings": ["Some of these results are doubtful; see the notes after them."], "errors_from_the_lines_bend_and_any_leak_alone": {"permittivity": 2.0, "inverse_capacitance_m2_per_F": 0.1}, "static_permittivity": 48.6, "inverse_interface_capacitance_m2_per_F": -0.4, "added_oxide_thickness_A": -0.1, "notes_on_the_results": {"warnings": ["The gate stack's results may be inaccurate because the permittivity varies by 5.0% near the middle of the film. Use a thicker film of one material.", "So high a permittivity rests on a soft mode, and is very sensitive to the lattice and the temperature."]}}, "with_frozen_ions": {"method": "r²SCAN+rVV10, on 4×4 k-points with 0.15 eV of Gaussian smearing. A charged sheet over the film draws in 3×10¹² electrons per cm², and the values come from a straight line through the potential's change in the film. The ions are frozen.", "program": "Our DFT code (PAW, 500 eV)", "known_error": "The permittivity was 5% too high on average, against 36 measured crystals. This inverse capacitance wasn't compared with measurements. A k-mesh twice as fine moved it by up to 0.3 m²/F on ten electrodes. VASP repeated it within 0.5 on five of the six stacks that had a value in both codes.", "errors_from_the_lines_bend_and_any_leak_alone": {"permittivity": 0.005, "inverse_capacitance_m2_per_F": 0.03}, "electronic_permittivity": 5.12, "inverse_interface_capacitance_m2_per_F": -1.2, "added_oxide_thickness_A": -0.4}, "bulk_crystal": {"method": "The dielectric response of the film's bulk crystal in r²SCAN+rVV10, along the film's normal, at 0 K and in a fixed cell", "program": "our DFT code", "known_error": "Against measurements, the electronic value was 5% too high on average (41 crystals). The static one was a median of 5% off (43), but up to 60% too high where a mode is soft, and over three times too high in rutile.", "warnings": ["Some of these results are doubtful; see the notes after them."], "pressure_at_this_lattice_GPa": -0.3, "static_permittivity": 49.9, "electronic_permittivity": 5.11, "notes_on_the_results": {"warnings": ["The static dielectric tensor may be off by 0.1% because a polar mode is soft. Rerun with .accuracy('high') and without any SCF tolerance, then compare the two tensors."]}}, "structure": {"about": "As relaxed above. The first 96 atoms are the film's.", "cell_in_the_plane_A": [[-7.192, 0.0], [-3.596, -6.323]], "symbols": "O O Zr Zr O O O O Zr Zr O O O O Zr Zr O O O O Zr Zr O O O O Zr Zr O O O O Zr Zr O O O O Zr Zr O O O O Zr Zr O O O O Zr Zr O O O O Zr Zr O O O O Zr Zr O O O O Zr Zr O O O O Zr Zr O O O O Zr Zr O O O O Zr Zr O O O O Zr Zr O O Al Al Al Al Al Al Al Al Al Al Al Al Al Al Al Al Al Al Al Al Al Al Al Al Al Al Al Al Al Al Al Al Al Al Al", "positions_A": "-5.44 -2.49 40.11; -7.22 -5.99 39.90; -7.20 -3.68 39.17; -5.42 -0.61 39.29; -5.41 -4.56 38.60; -7.23 -1.80 38.35; -5.42 -0.40 37.20; -7.21 -3.94 36.95; -7.21 -1.63 36.29; -5.41 -4.83 36.35; -5.42 -2.51 35.72; -7.22 -6.06 35.45; -5.42 -4.64 34.26; -7.21 -1.88 33.96; -7.22 -5.90 33.37; -5.42 -2.76 33.38; -5.42 -0.44 32.78; -7.22 -4.03 32.49; -5.42 -2.58 31.31; -7.21 -6.17 31.01; -7.22 -3.86 30.42; -5.42 -0.70 30.43; -5.42 -4.71 29.83; -7.22 -1.98 29.54; -5.42 -0.53 28.36; -7.22 -4.12 28.06; -7.22 -1.82 27.47; -5.42 -4.97 27.47; -5.42 -2.68 26.90; -7.22 0.06 26.59; -5.41 -4.80 25.40; -7.20 -2.09 25.11; -7.23 -6.11 24.52; -5.42 -2.94 24.49; -5.44 -0.61 23.88; -7.21 -4.23 23.64; -5.39 -2.77 22.44; -7.30 -0.04 22.14; -7.28 -4.04 21.60; -5.44 -0.83 21.54; -5.50 -4.87 20.86; -7.13 -2.15 20.67; -5.21 -0.54 19.45; -7.48 -4.31 19.19; -7.35 -2.15 18.64; -5.54 -5.06 18.70; -5.43 -2.96 18.37; -7.01 -0.51 17.49; -1.84 -2.49 40.11; -3.62 -5.99 39.90; -3.60 -3.68 39.17; -1.83 -0.62 39.29; -9.01 -4.56 38.60; -3.63 -1.80 38.35; -1.83 -0.40 37.20; -3.61 -3.94 36.95; -3.62 -1.63 36.29; -9.01 -4.83 36.35; -1.82 -2.51 35.72; -3.62 -6.06 35.45; -9.02 -4.63 34.26; -3.62 -1.88 33.96; -3.62 -5.90 33.37; -1.82 -2.76 33.38; -1.82 -0.44 32.78; -3.62 -4.03 32.49; -1.82 -2.58 31.31; -3.62 -6.17 31.01; -3.62 -3.86 30.42; -1.82 -0.70 30.43; -9.01 -4.72 29.84; -3.62 -1.98 29.54; -1.82 -0.53 28.36; -3.62 -4.12 28.06; -3.63 -1.82 27.47; -9.02 -4.98 27.47; -1.83 -2.66 26.86; -3.62 0.06 26.58; -9.01 -4.81 25.41; -3.64 -2.08 25.10; -3.63 -6.09 24.52; -1.83 -2.93 24.53; -1.83 -0.65 23.98; -3.61 -4.22 23.63; -1.79 -2.74 22.44; -3.58 -0.09 22.16; -3.65 -4.10 21.55; -1.84 -0.92 21.54; -9.03 -4.98 21.30; -3.59 -2.24 20.62; -1.79 -0.78 19.45; -3.55 -4.64 19.24; -3.71 -1.83 18.63; -9.14 -5.22 18.19; -2.03 -2.87 17.77; -3.32 0.01 17.59; -8.46 -3.88 6.00; -2.28 -2.66 8.37; -7.93 -2.34 10.71; -8.44 -3.82 13.04; -2.22 -2.71 15.88; -4.35 -0.26 6.00; -8.96 -5.37 8.37; -7.41 -5.06 10.71; -4.30 -0.26 13.03; -8.93 -5.31 15.23; -5.89 -4.78 6.00; -6.91 -3.57 8.37; -5.36 -3.26 10.73; -5.88 -4.78 13.10; -6.89 -3.49 15.36; -1.78 -1.17 6.00; -6.39 -6.28 8.37; -4.85 -5.98 10.72; -1.77 -1.16 13.23; -6.44 -6.25 15.79; -3.32 -5.68 6.00; -4.34 -4.47 8.37; -2.80 -4.18 10.70; -3.34 -5.69 13.09; -4.37 -4.48 15.48; -6.40 -2.07 6.00; -7.42 -0.86 8.37; -5.86 -0.55 10.70; -6.40 -2.03 13.05; -7.34 -0.80 15.71; -3.83 -2.97 6.00; -4.85 -1.76 8.37; -3.30 -1.46 10.72; -3.80 -2.97 13.05; -4.74 -1.79 15.29"}, "run_times": ["structure search with the learned potential PET-MAD and D3 (131 atoms): 208 s on 16 vCPUs (AMD EPYC).", "r²SCAN+rVV10 relaxation of the stack in our DFT code (131 atoms): 544 s on 16 vCPUs (AMD EPYC).", "r²SCAN+rVV10 gating of the stack with frozen ions in our DFT code (131 atoms): 607 s on 16 vCPUs (AMD EPYC).", "r²SCAN+rVV10 gating of the stack with relaxed ions in our DFT code (131 atoms): 2,658 s on 32 vCPUs (AMD EPYC).", "r²SCAN+rVV10 dielectric response of the bulk crystal in our DFT code (6 atoms): 16 s on 16 vCPUs (AMD EPYC)."]}